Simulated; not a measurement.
{"formula": "SrCu2O2", "space_group": "I4_1/amd", "property": "point defect", "of": {"defect": "Cu on Sr's site"}, "method": {"name": "HSE06 supercell at one k-point, with the atoms held where r²SCAN left them after a search in PBEsol, and corrected for its size", "program": "VASP 6.6.1, with our DFT code for the band gap and the permittivities, and pydefect 0.10.1 for the correction", "known_error": "This sort of defect wasn't checked systematically, but donors' levels deeper than 0.1 eV were 0.3 eV from measured ones on average, and anion vacancies' 0.5 eV."}, "notes": ["Charges from +1 to −3 were calculated, in a supercell of 50 atoms whose images lie 9.8 Å apart. There, at one mean-value k-point, away from Γ, VASP relaxed 15 defect structures with PBEsol, and then, with r²SCAN, the best at each charge that the defect held. A relaxation stops, often at its first step in the second functional, once it is predicted to gain under 4 meV more in the first or 8 meV in the second, and that gain is counted. One that runs out of steps may have up to 50 meV left. The size correction (after Kumagai and Oba) uses a static permittivity of 8.8 to 15.9 by axis.", "The remaining notes are on the crystal's structure and ground state.", "r²SCAN binds monovalent Cu in oxides too weakly against divalent Cu and the metal, by about 0.1 eV for each Cu atom in our test against measurement. So it makes Cu₂O unstable against CuO and Cu, though the real one is stable.", "r²SCAN puts Cu's and Ag's filled d levels too high, so such a compound's gap is typically 0.8 to 1.5 eV too narrow, and can close."], "caution": "Some of these results are doubtful; see the notes after them.", "structure": {"origin_choice": 2, "cell": {"a": 5.459, "c": 9.795}, "sites": [["Sr", "4a", 0, 0.75, 0.125], ["Cu", "8d", 0, 0, 0.5], ["O", "8e", 0, 0.25, 0.1251]], "relaxed_in": "r²SCAN", "starting_structure": "a calculated one from the Materials Project"}, "values": {"host_band_gap_eV": 3.19, "stable_charges": [0, -1, -3], "further_charges_may_be_stable": true, "transition_levels": [{"charges": "0/-1", "above_valence_band_eV": 0.23, "below_conduction_band_eV": 2.96}, {"charges": "-1/-3", "above_valence_band_eV": 3.07, "below_conduction_band_eV": 0.12}]}, "ground_state": {"method": "r²SCAN", "program": "our DFT code", "energy_above_hull_meV_per_atom": 29, "magnetic_order": "none"}, "notes_on_the_results": {"notes": ["VASP then ran HSE06 on five of the defect's structures and on the perfect cell, with the atoms held. Those are the states that were stable in r²SCAN or might become so, and the hybrid hasn't tested any other charge. The valence-band top is the perfect cell's highest level, moved by r²SCAN's step from its k-point to the true top, and the gap of 3.2 eV is HSE06's by our DFT code.", "As the Fermi level rises through the gap, the defect's charge goes from 0 to −1, then −3. (0/−1) lies 0.23 eV above the valence-band top and 2.96 eV below the conduction-band bottom. (−1/−3) lies 3.07 eV above the valence-band top and 0.12 eV below the conduction-band bottom. It takes more than one electron at once, but there the charge −2 lies 0.01 eV higher, so near that a negative U isn't shown. No positive state was found to be stable in the gap.", "Counting from the valence-band top, the study from r²SCAN's energies, in the same gap, has (0/−1) not settled; (−1/−3) at 3.02 eV.", "At a charge of −1, it has 2 O at 1.96 Å, where Sr had 6 O at 2.45 to 2.73 Å (of which 4 O are now 3.14 to 3.19 Å away). At a charge of 0, with one unpaired electron and 45% of the atoms' spin on two Cu, it has 3 O at 2.04 to 2.14 Å and 1 Cu at 2.43 Å, where Sr had 6 O at 2.45 to 2.73 Å (of which 3 O are now 3.08 to 3.92 Å away), and lies 1.1 Å off the site. At a charge of −3, it has 5 Cu at 2.52 to 3.47 Å, 2 O at 2.60 to 2.93 Å and 3 Sr at 3.08 to 3.52 Å, where Sr had 6 O at 2.45 to 2.73 Å, 2 Cu at 3.29 Å and 1 Sr at 3.67 Å (of which 4 O are now 3.10 to 3.74 Å away), and lies 0.6 Å off the site, and 2 O atoms have moved 0.7 to 0.8 Å away from the defect's site.", "Where Cu has a partly filled d or f shell, its levels are less sure, since its structures and spins are r²SCAN's, and a hybrid too can misplace such a shell. That near the conduction-band bottom, and at so high a charge, (−1/−3) may not lie in the gap at all, given the error of the correction for the cell's size.", "Places off the site weren't searched at a charge of −1, and so small an ion may lie lower at one. Only the nearest neighbours are listed, so longer bonds may be left out.", "HSE06 often makes so wide a gap too narrow, by a few tenths of an eV or, in the widest, by over 2 eV, so levels may lie further from one edge or both than is given, and one just inside the true gap may be missed."]}, "run_times": {"this_property": ["Our DFT code, r²SCAN single point (10 atoms, 75 k-points): 5 s on 4 vCPUs (Intel Xeon Platinum 8488C).", "Our DFT code, HSE06 single point (10 atoms, 75 k-points): 12 s on 16 vCPUs (AMD EPYC).", "Our DFT code, r²SCAN single point with band energies (10 atoms, 147 k-points, bands at 4 k-points): 7 s on 4 vCPUs (AMD EPYC).", "Our DFT code, r²SCAN DFPT Γ-point phonons, permittivity and Born charges with their ground state (10 atoms, 5×5×5 k-mesh, further k-points of its own for the field's response): 24 s on 16 vCPUs (AMD EPYC).", "pydefect, finite-size charge corrections, 29 runs: 2 to 3 s each on 4 vCPUs, summing to 69 s.", "Its runs, timed or not, include those on the perfect crystal, and the semilocal search for the defect's structures."]}}